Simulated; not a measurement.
{"formula": "Y3PtAgAuIn3", "space_group": "P-6", "property": "plasma frequency and Fermi velocity", "method": {"name": "r²SCAN", "program": "The DFT code and BoltzTraP2 26.3.1", "known_error": "In our tests on 28 metals, its plasma frequencies missed the measured ones by 13% in the median and were mostly too high, most of all in the magnets Fe and FeSn, at 1.7 and 2.6 times the measured."}, "notes": ["BoltzTraP2 interpolated the bands from 126 irreducible k-points. The sums over the Fermi surface are at 300 K, without spin–orbit coupling. The plasma frequency is Drude's, unscreened. All electrons are taken to have one mean free path λ, which isn't calculated. Correlations that make electrons heavier are left out."], "structure": {"cell": {"a": 7.791, "c": 3.843}, "sites": [["Y", "3j", 0.3213, 0.0695, 0], ["Pt", "1b", 0, 0, 0.5], ["Ag", "1c", "1/3", "2/3", 0], ["Au", "1f", "2/3", "1/3", 0.5], ["In", "3k", 0.0692, 0.6661, 0.5]], "relaxed_in": "r²SCAN", "starting_structure": "a calculated one from the Open Quantum Materials Database"}, "values": {"plasma_frequency_eV": 3.7, "rms_fermi_velocity_1e5_m_per_s": 5.78, "resistivity_times_mean_free_path_1e-16_ohm_m2": 21.5, "lowest_plasma_frequency_eV": 2.48, "highest_plasma_frequency_eV": 5.37, "resistivity_times_mean_free_path_along_best_axis_1e-16_ohm_m2": 10.9, "resistivity_times_mean_free_path_along_worst_axis_1e-16_ohm_m2": 42.2}, "ground_state": {"method": "r²SCAN", "program": "dft", "energy_above_hull_meV_per_atom": 0, "magnetic_order": "none"}, "notes_on_the_results": {"notes": ["The plasma frequency is 2.48 eV in the ab plane and 5.37 along c, with a root mean square of 3.70. On their own k-mesh, these sums have 0.35 states per eV and atom at the Fermi level.", "The resistivity times λ is 42.2 × 10⁻¹⁶ Ω m² in the ab plane and 10.9 along c, with a harmonic mean of 21.5."]}, "run_times": {"this_property": ["r²SCAN single point with band energies (9 atoms, 250 k-points, bands at 56 k-points): 23 s on 4 vCPUs (AMD EPYC).", "r²SCAN single point with band energies, 2 runs (9 atoms, 250 k-points): 16 s (bands at 126 k-points) and 25 s (bands at 320 k-points) on 16 vCPUs (AMD EPYC).", "BoltzTraP2, band interpolation and Boltzmann transport, 2 runs (9 atoms, 6 bands): 7 s (56 irreducible k-points) and 7 s (126 irreducible k-points) on 4 vCPUs (AMD EPYC).", "Together these used 13 vCPU-minutes."]}}